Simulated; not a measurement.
{"series": "Ge on Ga in β-Ga₂O₃", "what_changes": "the dopant's concentration, and with it the shape of its ordered array", "about": "These values are gathered from the members' own records, and the series may have further members that aren't given here. A pair of members is compared in the methods that have both. The methods disagree on it if two put it in opposite orders, each by more than any stated margin, and it's otherwise too close to tell if one is within that margin. Signs are counted likewise. A percentage is null where the mean size is within the margin. Agreement between methods doesn't show that they're right.", "quantities": [{"quantity": "free electrons for each dopant, with holes negative", "methods_and_checks": ["Plane-wave PAW calculations in VASP 6.6.1 (our patched build) of ordered supercells with the undoped lattice, on r²SCAN's structures (with rVV10 in a layered host), with no spin–orbit coupling. Our own script unfolds their bands onto the host's."], "members": [{"member": "1.67% of the Ga sites (6.3×10²⁰ cm⁻³)", "note": "It takes the site Ga 4i, beside 4 O. Another site or form lies close, and the other methods might prefer it.", "r²SCAN": 1.0, "TASK": 1.0, "LAK": 1.0}, {"member": "2.5% of the Ga sites (9.5×10²⁰ cm⁻³)", "note": "It takes the site Ga 4i, beside 4 O. Another site or form lies close, and the other methods might prefer it.", "HSE06": 1.0, "r²SCAN": 1.0, "TASK": 1.0, "LAK": 1.0}, {"member": "4.17% of the Ga sites (1.6×10²¹ cm⁻³)", "note": "It takes the site Ga 4i, beside 4 O. Another site or form lies close, and the other methods might prefer it.", "HSE06": 1.0, "r²SCAN": 1.0, "TASK": 1.0, "LAK": 1.0}, {"member": "8.33% of the Ga sites (3.2×10²¹ cm⁻³)", "note": "It takes the site Ga 4i, beside 4 O. Another site or form lies close, and the other methods might prefer it. In HSE06, r²SCAN, TASK and LAK its effect on the Fermi level is uncertain.", "HSE06": 1.0, "r²SCAN": 1.0, "TASK": 1.0, "LAK": 1.0}], "agreement": {"margin": 0.15, "all methods": {"on_each_member's_sign": {"agree": 4, "disagree": 0}, "on_each_pair's_order": {"agree": 0, "disagree": 0, "too_close_to_tell": 6}}, "TASK against r²SCAN": {"on_each_member's_sign": {"agree": 4, "disagree": 0}, "on_each_pair's_order": {"agree": 0, "disagree": 0, "too_close_to_tell": 6}, "mean_difference": 0.0, "mean_absolute_difference_as_percent_of_the_mean_size": 0.0, "mean_absolute_difference_in_changes_between_members_as_percent_of_their_mean_size": null}, "LAK against r²SCAN": {"on_each_member's_sign": {"agree": 4, "disagree": 0}, "on_each_pair's_order": {"agree": 0, "disagree": 0, "too_close_to_tell": 6}, "mean_difference": 0.0, "mean_absolute_difference_as_percent_of_the_mean_size": 0.0, "mean_absolute_difference_in_changes_between_members_as_percent_of_their_mean_size": null}, "HSE06 against r²SCAN": {"on_each_member's_sign": {"agree": 3, "disagree": 0}, "on_each_pair's_order": {"agree": 0, "disagree": 0, "too_close_to_tell": 3}, "mean_difference": 0.0, "mean_absolute_difference_as_percent_of_the_mean_size": 0.0, "mean_absolute_difference_in_changes_between_members_as_percent_of_their_mean_size": null}}}, {"quantity": "the change in the gap between the host's band edges, at the undoped lattice, in eV", "methods_and_checks": ["Plane-wave PAW calculations in VASP 6.6.1 (our patched build) of ordered supercells with the undoped lattice, on r²SCAN's structures (with rVV10 in a layered host), with no spin–orbit coupling. Our own script unfolds their bands onto the host's. None of these functionals has the carriers' dynamical screening, which narrows a real doped crystal's gap, and only the hybrid has part of their exchange. The gap's narrowing by carriers missed our check: for Si in β-Ga₂O₃ and Zn in GaAs, HSE06 gave only about 12% of that inferred from measurements, and the meta-GGAs about 5%. For 11 isovalent dopants in tetrahedral hosts and In₂O₃, HSE06's change of gap, with the lattice free, always had the measured sign, and a median error of 0.02 eV, or 18% (15 to 34% in the meta-GGAs). It missed our check on the differences between one host's dopants. The array's shape matters. For 147 dopants in two shapes of cell, scaled to one concentration, r²SCAN's change of gap differed by a median of 0.012 eV (28% of it), and for one in ten by over 0.04 eV, or more than its own size. The edges are the host's own, at a point 0.70 Å⁻¹ from Γ and at Γ, and each is the mean of any states that the dopant splits, at one k-point of the cell. Its own states, a split-off one or another valley may lie further into the gap."], "members": [{"member": "1.67% of the Ga sites (6.3×10²⁰ cm⁻³)", "note": "It takes the site Ga 4i, beside 4 O. Another site or form lies close, and the other methods might prefer it.", "r²SCAN": -0.049, "TASK": -0.073, "LAK": -0.046}, {"member": "2.5% of the Ga sites (9.5×10²⁰ cm⁻³)", "note": "It takes the site Ga 4i, beside 4 O. Another site or form lies close, and the other methods might prefer it.", "HSE06": -0.168, "r²SCAN": -0.073, "TASK": -0.106, "LAK": -0.069}, {"member": "4.17% of the Ga sites (1.6×10²¹ cm⁻³)", "note": "It takes the site Ga 4i, beside 4 O. Another site or form lies close, and the other methods might prefer it.", "HSE06": -0.268, "r²SCAN": -0.119, "TASK": -0.167, "LAK": -0.112}, {"member": "8.33% of the Ga sites (3.2×10²¹ cm⁻³)", "note": "It takes the site Ga 4i, beside 4 O. Another site or form lies close, and the other methods might prefer it. In HSE06, r²SCAN, TASK and LAK its effect on the Fermi level is uncertain.", "HSE06": -0.547, "r²SCAN": -0.292, "TASK": -0.4, "LAK": -0.284}], "agreement": {"margin": 0.01, "all methods": {"on_each_member's_sign": {"agree": 4, "disagree": 0}, "on_each_pair's_order": {"agree": 6, "disagree": 0}}, "TASK against r²SCAN": {"on_each_member's_sign": {"agree": 4, "disagree": 0}, "on_each_pair's_order": {"agree": 6, "disagree": 0}, "mean_difference": -0.0533, "mean_absolute_difference_as_percent_of_the_mean_size": 40.0, "mean_absolute_difference_in_changes_between_members_as_percent_of_their_mean_size": 34.5}, "LAK against r²SCAN": {"on_each_member's_sign": {"agree": 4, "disagree": 0}, "on_each_pair's_order": {"agree": 6, "disagree": 0}, "mean_difference": 0.0055, "mean_absolute_difference_as_percent_of_the_mean_size": 4.1, "mean_absolute_difference_in_changes_between_members_as_percent_of_their_mean_size": 2.3}, "HSE06 against r²SCAN": {"on_each_member's_sign": {"agree": 3, "disagree": 0}, "on_each_pair's_order": {"agree": 3, "disagree": 0}, "mean_difference": -0.166, "mean_absolute_difference_as_percent_of_the_mean_size": 103.1, "mean_absolute_difference_in_changes_between_members_as_percent_of_their_mean_size": 73.1}}}, {"quantity": "the change in the gap once the lattice is free, in eV", "methods_and_checks": ["Plane-wave PAW calculations in VASP 6.6.1 (our patched build) of ordered supercells with the undoped lattice, on r²SCAN's structures (with rVV10 in a layered host), with no spin–orbit coupling. Our own script unfolds their bands onto the host's. None of these functionals has the carriers' dynamical screening, which narrows a real doped crystal's gap, and only the hybrid has part of their exchange. The gap's narrowing by carriers missed our check: for Si in β-Ga₂O₃ and Zn in GaAs, HSE06 gave only about 12% of that inferred from measurements, and the meta-GGAs about 5%. For 11 isovalent dopants in tetrahedral hosts and In₂O₃, HSE06's change of gap, with the lattice free, always had the measured sign, and a median error of 0.02 eV, or 18% (15 to 34% in the meta-GGAs). It missed our check on the differences between one host's dopants. The array's shape matters. For 147 dopants in two shapes of cell, scaled to one concentration, r²SCAN's change of gap differed by a median of 0.012 eV (28% of it), and for one in ten by over 0.04 eV, or more than its own size. The edges are the host's own, at a point 0.70 Å⁻¹ from Γ and at Γ, and each is the mean of any states that the dopant splits, at one k-point of the cell. Its own states, a split-off one or another valley may lie further into the gap. To that is added the undoped host's change of gap, in r²SCAN, under the strain that would free the doped cell."], "members": [{"member": "1.67% of the Ga sites (6.3×10²⁰ cm⁻³)", "note": "It takes the site Ga 4i, beside 4 O. Another site or form lies close, and the other methods might prefer it.", "r²SCAN": -0.078, "TASK": -0.102, "LAK": -0.075}, {"member": "2.5% of the Ga sites (9.5×10²⁰ cm⁻³)", "note": "It takes the site Ga 4i, beside 4 O. Another site or form lies close, and the other methods might prefer it.", "HSE06": -0.211, "r²SCAN": -0.116, "TASK": -0.149, "LAK": -0.111}, {"member": "4.17% of the Ga sites (1.6×10²¹ cm⁻³)", "note": "It takes the site Ga 4i, beside 4 O. Another site or form lies close, and the other methods might prefer it.", "HSE06": -0.336, "r²SCAN": -0.188, "TASK": -0.236, "LAK": -0.181}, {"member": "8.33% of the Ga sites (3.2×10²¹ cm⁻³)", "note": "It takes the site Ga 4i, beside 4 O. Another site or form lies close, and the other methods might prefer it. In HSE06, r²SCAN, TASK and LAK its effect on the Fermi level is uncertain.", "HSE06": -0.673, "r²SCAN": -0.417, "TASK": -0.526, "LAK": -0.409}], "agreement": {"margin": 0.01, "all methods": {"on_each_member's_sign": {"agree": 4, "disagree": 0}, "on_each_pair's_order": {"agree": 6, "disagree": 0}}, "TASK against r²SCAN": {"on_each_member's_sign": {"agree": 4, "disagree": 0}, "on_each_pair's_order": {"agree": 6, "disagree": 0}, "mean_difference": -0.0535, "mean_absolute_difference_as_percent_of_the_mean_size": 26.8, "mean_absolute_difference_in_changes_between_members_as_percent_of_their_mean_size": 24.8}, "LAK against r²SCAN": {"on_each_member's_sign": {"agree": 4, "disagree": 0}, "on_each_pair's_order": {"agree": 6, "disagree": 0}, "mean_difference": 0.00575, "mean_absolute_difference_as_percent_of_the_mean_size": 2.9, "mean_absolute_difference_in_changes_between_members_as_percent_of_their_mean_size": 1.6}, "HSE06 against r²SCAN": {"on_each_member's_sign": {"agree": 3, "disagree": 0}, "on_each_pair's_order": {"agree": 3, "disagree": 0}, "mean_difference": -0.166, "mean_absolute_difference_as_percent_of_the_mean_size": 69.2, "mean_absolute_difference_in_changes_between_members_as_percent_of_their_mean_size": 53.5}}}, {"quantity": "the Fermi level's depth into the conduction band, in eV", "methods_and_checks": ["Plane-wave PAW calculations in VASP 6.6.1 (our patched build) of ordered supercells with the undoped lattice, on r²SCAN's structures (with rVV10 in a layered host), with no spin–orbit coupling. Our own script unfolds their bands onto the host's. The rise of the absorption edge, or of the Fermi level over the valence edge, missed our check: for 10 donors in oxides and GaN, HSE06's was always above the measured one, by a median of 0.24 eV, or 82%, and the meta-GGAs' by 0.23 to 0.29 eV. It had the right order in 39 of the 41 pairs of one lab's samples that differ by over 0.05 eV. Between two shapes of cell, for 120 donors and acceptors in r²SCAN, the dopant's effect on the Fermi level differed by a median of 0.006 eV (2% of its depth), and for one in ten by over 0.04 eV (9%). Its effect on the mass differed by under 4% of the mass for nine in ten."], "members": [{"member": "1.67% of the Ga sites (6.3×10²⁰ cm⁻³)", "note": "It takes the site Ga 4i, beside 4 O. Another site or form lies close, and the other methods might prefer it.", "r²SCAN": 0.832, "TASK": 0.764, "LAK": 0.814}, {"member": "2.5% of the Ga sites (9.5×10²⁰ cm⁻³)", "note": "It takes the site Ga 4i, beside 4 O. Another site or form lies close, and the other methods might prefer it.", "HSE06": 1.061, "r²SCAN": 1.035, "TASK": 0.957, "LAK": 1.016}, {"member": "4.17% of the Ga sites (1.6×10²¹ cm⁻³)", "note": "It takes the site Ga 4i, beside 4 O. Another site or form lies close, and the other methods might prefer it.", "HSE06": 1.409, "r²SCAN": 1.338, "TASK": 1.246, "LAK": 1.32}, {"member": "8.33% of the Ga sites (3.2×10²¹ cm⁻³)", "note": "It takes the site Ga 4i, beside 4 O. Another site or form lies close, and the other methods might prefer it. In HSE06, r²SCAN, TASK and LAK its effect on the Fermi level is uncertain.", "HSE06": 1.979, "r²SCAN": 1.845, "TASK": 1.737, "LAK": 1.828}], "agreement": {"margin": 0.03, "all methods": {"on_each_member's_sign": {"agree": 4, "disagree": 0}, "on_each_pair's_order": {"agree": 6, "disagree": 0}}, "TASK against r²SCAN": {"on_each_member's_sign": {"agree": 4, "disagree": 0}, "on_each_pair's_order": {"agree": 6, "disagree": 0}, "mean_difference": -0.0865, "mean_absolute_difference_as_percent_of_the_mean_size": 6.9, "mean_absolute_difference_in_changes_between_members_as_percent_of_their_mean_size": 4.0}, "LAK against r²SCAN": {"on_each_member's_sign": {"agree": 4, "disagree": 0}, "on_each_pair's_order": {"agree": 6, "disagree": 0}, "mean_difference": -0.018, "mean_absolute_difference_as_percent_of_the_mean_size": 1.4, "mean_absolute_difference_in_changes_between_members_as_percent_of_their_mean_size": 0.2}, "HSE06 against r²SCAN": {"on_each_member's_sign": {"agree": 3, "disagree": 0}, "on_each_pair's_order": {"agree": 3, "disagree": 0}, "mean_difference": 0.077, "mean_absolute_difference_as_percent_of_the_mean_size": 5.5, "mean_absolute_difference_in_changes_between_members_as_percent_of_their_mean_size": 13.3}}}, {"quantity": "the electrons' optical mass, in free electron masses", "methods_and_checks": ["Plane-wave PAW calculations in VASP 6.6.1 (our patched build) of ordered supercells with the undoped lattice, on r²SCAN's structures (with rVV10 in a layered host), with no spin–orbit coupling. Our own script unfolds their bands onto the host's. The masses missed our check against measured plasma energies: for 10 pairs of host and dopant, HSE06's median error was 32%, and the meta-GGAs' 19 to 34%. In HSE06, Mo in In₂O₃ got no mass, and counts as a miss. P in Ge was within 1%, Sn in In₂O₃ about 10% too light, C in GaAs 45% too heavy, and Nb in SrTiO₃ 65% too light. Two labs' masses for Al in ZnO themselves differ by a factor of 1.8. Between two shapes of cell, for 120 donors and acceptors in r²SCAN, the dopant's effect on the Fermi level differed by a median of 0.006 eV (2% of its depth), and for one in ten by over 0.04 eV (9%). Its effect on the mass differed by under 4% of the mass for nine in ten."], "members": [{"member": "1.67% of the Ga sites (6.3×10²⁰ cm⁻³)", "note": "It takes the site Ga 4i, beside 4 O. Another site or form lies close, and the other methods might prefer it.", "r²SCAN": 0.39, "TASK": 0.408, "LAK": 0.393}, {"member": "2.5% of the Ga sites (9.5×10²⁰ cm⁻³)", "note": "It takes the site Ga 4i, beside 4 O. Another site or form lies close, and the other methods might prefer it.", "HSE06": 0.404, "r²SCAN": 0.427, "TASK": 0.441, "LAK": 0.428}, {"member": "4.17% of the Ga sites (1.6×10²¹ cm⁻³)", "note": "It takes the site Ga 4i, beside 4 O. Another site or form lies close, and the other methods might prefer it.", "HSE06": 0.451, "r²SCAN": 0.486, "TASK": 0.495, "LAK": 0.485}, {"member": "8.33% of the Ga sites (3.2×10²¹ cm⁻³)", "note": "It takes the site Ga 4i, beside 4 O. Another site or form lies close, and the other methods might prefer it. In HSE06, r²SCAN, TASK and LAK its effect on the Fermi level is uncertain.", "HSE06": 0.513, "r²SCAN": 0.57, "TASK": 0.564, "LAK": 0.564}], "agreement": {"margin": 0.04, "all methods": {"on_each_member's_sign": {"agree": 4, "disagree": 0}, "on_each_pair's_order": {"agree": 5, "disagree": 0, "too_close_to_tell": 1}}, "TASK against r²SCAN": {"on_each_member's_sign": {"agree": 4, "disagree": 0}, "on_each_pair's_order": {"agree": 5, "disagree": 0, "too_close_to_tell": 1}, "mean_difference": 0.00875, "mean_absolute_difference_as_percent_of_the_mean_size": 2.5, "mean_absolute_difference_in_changes_between_members_as_percent_of_their_mean_size": 12.9}, "LAK against r²SCAN": {"on_each_member's_sign": {"agree": 4, "disagree": 0}, "on_each_pair's_order": {"agree": 5, "disagree": 0, "too_close_to_tell": 1}, "mean_difference": -0.00075, "mean_absolute_difference_as_percent_of_the_mean_size": 0.6, "mean_absolute_difference_in_changes_between_members_as_percent_of_their_mean_size": 4.8}, "HSE06 against r²SCAN": {"on_each_member's_sign": {"agree": 3, "disagree": 0}, "on_each_pair's_order": {"agree": 3, "disagree": 0}, "mean_difference": -0.0383, "mean_absolute_difference_as_percent_of_the_mean_size": 7.8, "mean_absolute_difference_in_changes_between_members_as_percent_of_their_mean_size": 23.8}}}, {"quantity": "the electrons' optical mass over that of the undoped host's rigid bands with as many, less one, in %", "methods_and_checks": ["Plane-wave PAW calculations in VASP 6.6.1 (our patched build) of ordered supercells with the undoped lattice, on r²SCAN's structures (with rVV10 in a layered host), with no spin–orbit coupling. Our own script unfolds their bands onto the host's. Between two shapes of cell, for 120 donors and acceptors in r²SCAN, the dopant's effect on the Fermi level differed by a median of 0.006 eV (2% of its depth), and for one in ten by over 0.04 eV (9%). Its effect on the mass differed by under 4% of the mass for nine in ten."], "members": [{"member": "1.67% of the Ga sites (6.3×10²⁰ cm⁻³)", "note": "It takes the site Ga 4i, beside 4 O. Another site or form lies close, and the other methods might prefer it.", "r²SCAN": 0.0, "TASK": 0.0, "LAK": 0.0}, {"member": "2.5% of the Ga sites (9.5×10²⁰ cm⁻³)", "note": "It takes the site Ga 4i, beside 4 O. Another site or form lies close, and the other methods might prefer it.", "HSE06": -2.0, "r²SCAN": 0.0, "TASK": 1.0, "LAK": 0.0}, {"member": "4.17% of the Ga sites (1.6×10²¹ cm⁻³)", "note": "It takes the site Ga 4i, beside 4 O. Another site or form lies close, and the other methods might prefer it.", "HSE06": -3.0, "r²SCAN": 0.0, "TASK": 1.0, "LAK": 0.0}, {"member": "8.33% of the Ga sites (3.2×10²¹ cm⁻³)", "note": "It takes the site Ga 4i, beside 4 O. Another site or form lies close, and the other methods might prefer it. In HSE06, r²SCAN, TASK and LAK its effect on the Fermi level is uncertain.", "HSE06": -9.0, "r²SCAN": -4.0, "TASK": -5.0, "LAK": -4.0}], "agreement": {"margin": 8.0, "all methods": {"on_each_member's_sign": {"agree": 0, "disagree": 0, "too_close_to_tell": 4}, "on_each_pair's_order": {"agree": 0, "disagree": 0, "too_close_to_tell": 6}}, "TASK against r²SCAN": {"on_each_member's_sign": {"agree": 0, "disagree": 0, "too_close_to_tell": 4}, "on_each_pair's_order": {"agree": 0, "disagree": 0, "too_close_to_tell": 6}, "mean_difference": 0.25, "mean_absolute_difference_as_percent_of_the_mean_size": null, "mean_absolute_difference_in_changes_between_members_as_percent_of_their_mean_size": null}, "LAK against r²SCAN": {"on_each_member's_sign": {"agree": 0, "disagree": 0, "too_close_to_tell": 4}, "on_each_pair's_order": {"agree": 0, "disagree": 0, "too_close_to_tell": 6}, "mean_difference": 0.0, "mean_absolute_difference_as_percent_of_the_mean_size": null, "mean_absolute_difference_in_changes_between_members_as_percent_of_their_mean_size": null}, "HSE06 against r²SCAN": {"on_each_member's_sign": {"agree": 0, "disagree": 0, "too_close_to_tell": 3}, "on_each_pair's_order": {"agree": 0, "disagree": 0, "too_close_to_tell": 3}, "mean_difference": -3.33, "mean_absolute_difference_as_percent_of_the_mean_size": null, "mean_absolute_difference_in_changes_between_members_as_percent_of_their_mean_size": null}}}, {"quantity": "the rise of the vertical absorption edge with electrons, at the undoped lattice, in eV", "methods_and_checks": ["Plane-wave PAW calculations in VASP 6.6.1 (our patched build) of ordered supercells with the undoped lattice, on r²SCAN's structures (with rVV10 in a layered host), with no spin–orbit coupling. Our own script unfolds their bands onto the host's. None of these functionals has the carriers' dynamical screening, which narrows a real doped crystal's gap, and only the hybrid has part of their exchange. The rise of the absorption edge, or of the Fermi level over the valence edge, missed our check: for 10 donors in oxides and GaN, HSE06's was always above the measured one, by a median of 0.24 eV, or 82%, and the meta-GGAs' by 0.23 to 0.29 eV. It had the right order in 39 of the 41 pairs of one lab's samples that differ by over 0.05 eV."], "members": [{"member": "1.67% of the Ga sites (6.3×10²⁰ cm⁻³)", "note": "It takes the site Ga 4i, beside 4 O. Another site or form lies close, and the other methods might prefer it.", "r²SCAN": 0.784, "TASK": 0.693, "LAK": 0.768}, {"member": "2.5% of the Ga sites (9.5×10²⁰ cm⁻³)", "note": "It takes the site Ga 4i, beside 4 O. Another site or form lies close, and the other methods might prefer it.", "HSE06": 0.902, "r²SCAN": 0.964, "TASK": 0.854, "LAK": 0.949}, {"member": "4.17% of the Ga sites (1.6×10²¹ cm⁻³)", "note": "It takes the site Ga 4i, beside 4 O. Another site or form lies close, and the other methods might prefer it.", "HSE06": 1.155, "r²SCAN": 1.224, "TASK": 1.086, "LAK": 1.212}, {"member": "8.33% of the Ga sites (3.2×10²¹ cm⁻³)", "note": "It takes the site Ga 4i, beside 4 O. Another site or form lies close, and the other methods might prefer it. In HSE06, r²SCAN, TASK and LAK its effect on the Fermi level is uncertain.", "HSE06": 1.454, "r²SCAN": 1.564, "TASK": 1.341, "LAK": 1.554}], "agreement": {"margin": 0.03, "all methods": {"on_each_member's_sign": {"agree": 4, "disagree": 0}, "on_each_pair's_order": {"agree": 6, "disagree": 0}}, "TASK against r²SCAN": {"on_each_member's_sign": {"agree": 4, "disagree": 0}, "on_each_pair's_order": {"agree": 6, "disagree": 0}, "mean_difference": -0.141, "mean_absolute_difference_as_percent_of_the_mean_size": 12.4, "mean_absolute_difference_in_changes_between_members_as_percent_of_their_mean_size": 16.3}, "LAK against r²SCAN": {"on_each_member's_sign": {"agree": 4, "disagree": 0}, "on_each_pair's_order": {"agree": 6, "disagree": 0}, "mean_difference": -0.0133, "mean_absolute_difference_as_percent_of_the_mean_size": 1.2, "mean_absolute_difference_in_changes_between_members_as_percent_of_their_mean_size": 0.8}, "HSE06 against r²SCAN": {"on_each_member's_sign": {"agree": 3, "disagree": 0}, "on_each_pair's_order": {"agree": 3, "disagree": 0}, "mean_difference": -0.0803, "mean_absolute_difference_as_percent_of_the_mean_size": 6.4, "mean_absolute_difference_in_changes_between_members_as_percent_of_their_mean_size": 8.0}}}, {"quantity": "the lattice's mean linear strain over the dopants' density, in Å³", "methods_and_checks": ["r²SCAN in VASP 6.6.1 (our patched build): the stress of an ordered supercell, relaxed at the undoped lattice, over the host's stiffness. Against measured lattices, for 17 dopants in Si, Ge, diamond, GaAs, GaSb and two oxides, the median error in the strain over the dopants' density was 0.25 Å³, or 9%, with every sign right, which passed our check. In those oxides, Nb's in SrTiO₃ was 1% too large, and Sn's in In₂O₃ 37% too small. It has no layered host."], "members": [{"member": "1.67% of the Ga sites (6.3×10²⁰ cm⁻³)", "note": "It takes the site Ga 4i, beside 4 O. Another site or form lies close, and the other methods might prefer it.", "r²SCAN": 1.9}, {"member": "2.5% of the Ga sites (9.5×10²⁰ cm⁻³)", "note": "It takes the site Ga 4i, beside 4 O. Another site or form lies close, and the other methods might prefer it.", "r²SCAN": 1.85}, {"member": "4.17% of the Ga sites (1.6×10²¹ cm⁻³)", "note": "It takes the site Ga 4i, beside 4 O. Another site or form lies close, and the other methods might prefer it.", "r²SCAN": 1.8}, {"member": "8.33% of the Ga sites (3.2×10²¹ cm⁻³)", "note": "It takes the site Ga 4i, beside 4 O. Another site or form lies close, and the other methods might prefer it. In HSE06, r²SCAN, TASK and LAK its effect on the Fermi level is uncertain.", "r²SCAN": 1.6}]}]}